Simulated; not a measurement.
{"formula": "HfTiRh2Sb2", "space_group": "Pm", "property": "effective masses", "method": {"name": "r²SCAN without spin–orbit coupling or phonons, as the bare bands' conductivity masses, averaged over each edge's carriers at 300 K", "program": "The DFT code and BoltzTraP2 26.3.1", "known_error": "We have no test on the edges of a gap that may lie between d levels, whose masses depend strongly on the functional."}, "notes": ["A carrier's mass is the harmonic mean over directions.", "The distance to the next band is the least at one k-point, among the states within 0.1 eV of the edge.", "Spin–orbit coupling on its heavy atoms can change the masses markedly.", "Coordinates of k are in the reciprocal axes of the conventional cell."], "caution": "The crystal's structure or ground state is in some doubt; see the notes after the results.", "structure": {"cell": {"a": 8.75, "b": 4.378, "c": 13.124, "beta": 109.47}, "sites": [["Hf", "1a", 0, 0, 0], ["Hf", "1a", 0.2508, 0, 0.4985], ["Hf", "1a", 0.5014, 0, 0], ["Hf", "1b", 0.1243, 0.5, 0.7483], ["Ti", "1a", 0.7482, 0, 0.4968], ["Ti", "1b", 0.3766, 0.5, 0.2499], ["Ti", "1b", 0.6246, 0.5, 0.7467], ["Ti", "1b", 0.8749, 0.5, 0.2499], ["Rh", "1a", 0.1868, 0, 0.8744], ["Rh", "1a", 0.4402, 0, 0.372], ["Rh", "1a", 0.6873, 0, 0.8707], ["Rh", "1a", 0.9338, 0, 0.3731], ["Rh", "1b", 0.0637, 0.5, 0.1287], ["Rh", "1b", 0.3173, 0.5, 0.6243], ["Rh", "1b", 0.5662, 0.5, 0.128], ["Rh", "1b", 0.8075, 0.5, 0.6205], ["Sb", "1a", 0.1258, 0, 0.251], ["Sb", "1a", 0.3778, 0, 0.7489], ["Sb", "1a", 0.6263, 0, 0.2502], ["Sb", "1a", 0.8703, 0, 0.7449], ["Sb", "1b", 0.2518, 0.5, 0.0028], ["Sb", "1b", 0.5015, 0.5, 0.496], ["Sb", "1b", 0.7504, 0.5, 0.9987], ["Sb", "1b", 0.9965, 0.5, 0.4972]], "relaxed_in": "r²SCAN", "starting_structure": "a calculated one from the Open Quantum Materials Database"}, "values": {"electron_mass_mₑ": 0.85, "electron_masses_by_direction_mₑ": {"normal to the ab plane": 0.6, "along b": 1.0, "along a": 1.1}, "electron_density_of_states_mass_mₑ": 0.82, "effective_density_of_conduction_states_at_300_K_per_cm3": 1.9e+19, "conduction_bottom_at": "zone-boundary point k = (0, 0.5, 0.5)", "distance_to_the_next_conduction_band_eV": 0.07, "hole_mass_mₑ": 0.72, "hole_masses_by_direction_mₑ": {"at 11° from a": 0.71, "across that direction": 0.72}, "hole_density_of_states_mass_mₑ": 2.3, "effective_density_of_valence_states_at_300_K_per_cm3": 8.7e+19, "valence_top_at": "Γ", "distance_to_the_next_valence_band_eV": 0.0}, "ground_state": {"method": "r²SCAN", "program": "dft", "energy_above_hull_meV_per_atom": 7, "magnetic_order": "none"}, "notes_on_the_results": {"notes": ["Three bands meet at the valence top, to within 5 meV.", "The remaining notes are on the crystal's structure and ground state.", "Without spin–orbit coupling, a narrow gap in r²SCAN of a compound of Sb, Te, Hg or Tl can be too wide as well as too narrow."]}, "run_times": {"this_property": ["r²SCAN single point with band energies, 6 runs (24 atoms, 18 k-points): from 24 s (bands at 39 k-points) to 3.7 min (bands at 320 k-points) on 16 vCPUs (AMD EPYC), summing to 15 min.", "BoltzTraP2, band interpolation and Boltzmann transport (24 atoms, 16 bands, 785 irreducible k-points): 25 s on 4 vCPUs (Intel Xeon).", "Together these used 4.0 vCPU-hours."]}}